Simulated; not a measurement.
{"formula": "Sc6CS2", "space_group": "P2_1/c", "property": "magnetic moments under pressure", "method": {"name": "r²SCAN, from cells of slightly less and more volume with the shape and atoms relaxed, at 0 K", "program": "dft", "known_error": "In our tests of r²SCAN on three strongly magnetic metals, the net moment's fall with pressure was within 12% of the measured one in two of them, but three times too small in YFe₂, and in 29 crystals whose d ln m/d ln V was 1 or more, another meta-GGA found no magnetic order in half, and typically differed by a factor of two in the rest."}, "caution": "Some of these results are doubtful; see the notes after them.", "values": {"log_moment_slope_with_log_volume": null, "hydrostatic_bulk_modulus_GPa": 81.1}, "structure": {"cell": {"a": 5.953, "b": 6.445, "c": 10.041, "beta": 119.07}, "sites": [["Sc", "4e", 0.0717, 0.0377, 0.2406], ["Sc", "4e", 0.2185, 0.6943, 0.0728], ["Sc", "4e", 0.3659, 0.1867, 0.0554], ["C", "2a", 0, 0, 0], ["S", "4e", 0.3472, 0.1249, 0.788]], "relaxed_in": "r²SCAN", "starting_structure": "a calculated one from the Alexandria database"}, "ground_state": {"method": "r²SCAN", "program": "dft", "energy_above_hull_meV_per_atom": 85, "magnetic_order": "ferromagnetic", "kind_of_order_is_decided_in_this_method": false}, "notes_on_the_results": {"notes": ["With 2% less and more volume (steps of 0.02 in ln V), and the shape and atoms relaxed, in the same magnetic order, the pressure changes by +1.68 and −1.56 GPa, which is a bulk modulus of 81.1 GPa. Each 1% of volume changes a by 0.40%, b by 0.23% and c by 0.33%, and the angles too.", "The integral of the spin density's size, which is 0.08 μB per atom, changes by +4.20% when squeezed and by −1.74% when stretched. Those make no single slope, as where the spin state changes. The squeezed side alone gives a d ln m/d ln V of −2.10 and the stretched side −0.87, and neither counts as a result.", "The remaining notes are on the crystal's structure and ground state.", "The magnetic order is undecided, since the lowest states are too close to rank with confidence. DFT often gives a metal weak moments that the real one lacks, so this one's may not be real."]}, "run_times": {"this_property": ["r²SCAN relaxation in a fixed cell, 7 runs (18 atoms, 280 k-points, spin-polarised): from 2.7 min (2 steps) to 6.4 min (4 steps) on 16 vCPUs (Intel Xeon), summing to 32 min."]}}